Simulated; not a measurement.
{"formula": "CuI", "space_group": "F-43m", "property": "sound speeds, the Debye temperature, and rough estimates of the thermal conductivity", "method": {"name": "Christoffel's equation for sound, starting from the crystal as relaxed in vdW-DF2", "program": "VASP 6.6.1", "run_in": "vdW-DF2", "by_quantity": ["Debye temperature, longitudinal speed of sound, transverse speed of sound: vdW-DF2, from the elastic constants"], "in_general": "The elastic constants, from strained cells in the ground state's own method, give the speeds and the Debye temperature. Cahill's model gives the conductivity of a glass, and Slack's formula a rough one for the crystal, with no scattering calculated and the anharmonicity guessed from Poisson's ratio. In our test on 51 measured crystals, with r²SCAN's elastic constants, Slack's was typically off by a factor of 2.6, either way. The ground state's own program gives the stresses. Our own scripts fit the elastic constants to them, and apply the published formulas."}, "values": {"longitudinal_sound_speed_of_a_polycrystal_in_km/s": 3.0, "shear_sound_speed_of_a_polycrystal_in_km/s": 1.49, "Debye_mean_of_the_sound_speeds_in_km/s": 1.65, "highest_sound_speed_in_any_direction_in_km/s": 3.22, "lowest_sound_speed_in_any_direction_in_km/s": 1.12, "acoustic_impedance_of_a_polycrystal_in_MRayl": 15.1, "Debye_temperature_from_the_elastic_constants_in_K": 156, "least_lattice_thermal_conductivity_at_300_K_by_Cahill's_model_in_W/(m_K)": 0.33, "lattice_thermal_conductivity_at_300_K_by_Slack's_formula_in_W/(m_K)": 1.8}, "structure": {"cell": {"a": 6.31}, "sites": [["Cu", "4a", 0, 0, 0], ["I", "4c", 0.25, 0.25, 0.25]], "relaxed_in": "vdW-DF2", "starting_structure": "a measured one from the Crystallography Open Database"}, "notes_on_the_results": {"notes": ["Sound, from the elastic constants by VASP's vdW-DF2: in a polycrystal 3.00 km/s lengthwise and 1.49 in shear, from a bulk modulus of 30.3 GPa, a shear modulus of 11.2 GPa and a density of 5.03 g/cm³. Its acoustic impedance is 15.1 MRayl.", "The three waves' speeds in km/s are 2.78, 1.80 and 1.80 along a. Over all directions they range from 1.12 to 3.22.", "Debye temperature: 156 K, from a mean speed of 1.65 km/s, which is over the single crystal's directions and weights the slowest waves most.", "Cahill's model gives 0.33 W/(m K) at 300 K for the conductivity that its lattice would have as a glass, which is roughly the least that it could have.", "Slack's formula gives 1.8 W/(m K) at 300 K, for 2 atoms in the primitive cell and a Grüneisen parameter of 2.02, which is only guessed from Poisson's ratio, 0.34. No scattering of phonons was calculated."]}, "run_times": {"this_calculation": ["The learned potential PET-OMat, finite-difference Hessian to precondition DFT's relaxation, 2 runs (2 atoms): 9 s each on 4 vCPUs (AMD EPYC).", "VASP, vdW-DF2 relaxation in a fixed cell for the elastic constants, 2 runs (2 atoms, 9×9×9 k-mesh, 3 steps): 65 to 92 s each on 16 vCPUs (AMD EPYC).", "Together these used 43 vCPU-minutes."]}}